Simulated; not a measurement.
{"formula": "Ir2PdSn4", "space_group": "R-3m", "property": "Bader charges", "method": {"name": "r²SCAN, with Bader's analysis of the density", "program": "our DFT code", "known_error": "In our tests on over 100 crystals, our DFT code's and VASP's mean charges of an element differed by 0.01 e in the median, and by about 0.3 e at most, in perchlorates, where our DFT code's match a calculation with all the electrons."}, "notes": ["Sites are numbered by element in the order of the structure's list, and are given only where an element's atoms differ by 0.05 e or more.", "A Bader charge is not an oxidation state: in a salt it's usually smaller, and in an alloy it also counts how the atoms share the space.", "Our own script averages the atoms' charges, and gives any maximum of the density on a bond between two like atoms of a non-metal or metalloid to those atoms.", "Electrons between the atoms, as in an electride, count as an atom's unless the density has a maximum there.", "The values leave out spin–orbit coupling."], "values": {"mean_charges_e": {"Ir": -1.21, "Pd": -0.53, "Sn": 0.74}, "charges_of_unlike_sites_e": {"Sn1": 0.78, "Sn2": 0.7}, "mean_basin_volumes_Å3": {"Ir": 23.2, "Pd": 19.9, "Sn": 19.5}}, "structure": {"cell": {"a": 4.204, "c": 28.242}, "sites": [["Ir", "6c", 0, 0, 0.0982], ["Pd", "3a", 0, 0, 0], ["Sn", "6c", 0, 0, 0.1984], ["Sn", "6c", 0, 0, 0.3826]], "relaxed_in": "r²SCAN", "starting_structure": "a calculated one from the Alexandria database"}, "ground_state": {"method": "r²SCAN", "program": "our DFT code", "energy_above_hull_meV_per_atom": 33, "magnetic_order": "none"}, "run_times": {"this_property": ["Our DFT code, r²SCAN single point with Bader charges (7 atoms, 722 k-points): 45 s on 4 vCPUs (Intel Xeon)."]}}